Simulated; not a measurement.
{"material": "amorphous Ga₀.₈Nd₀.₂O₁.₅ on monolayer WSe₂", "family": "amorphous insulators on monolayer channels", "design": {"channel": "WSe2", "host": "Ga", "guest": "Nd", "share": 0.2, "nitrogen": 0}, "what": "one cell of amorphous Ga₀.₈Nd₀.₂O₁.₅", "formula": "Ga37Nd9O69", "method": "Quenched from the melt with the learned potential PET-MAD, which also gave the vibrations, and relaxed with its cell in r²SCAN (our DFT code). The gap with vibrations is from one snapshot, so its difference from the gap at rest is noisy. A gap is at Γ. It passes over one filled level for every 20 anions, and up to as many empty ones that are spread over fewer than ten atoms. The optical permittivity is from r²SCAN in VASP.", "check_against_measurements": {"summary": "This method failed its check, against 20 barriers for holes by photoemission on MoS₂ and WS₂ of one or more layers. A change of insulator was 1.31 eV off (root mean square), where 0.5 was allowed and predicting no change gives 1.28. The values were 1.0 eV off, and the worst, one each of TiO₂ and ZnO, 2.5 eV. Three changes of channel on silica were 0.95 eV off, against 0.57. Six conduction edges by internal photoemission were from 0.4 eV too low to 1.4 eV too high. These figures are from before hydrogen was tethered to the anions in the melt. The channel's gap, which the barrier for electrons subtracts, is unchecked, as are the density, the permittivity and the bonds.", "properties": {}}, "known_limit": "Where our DFT code holds a lanthanide's 4f shell in the core, it uses pslibrary's PAW files with an added f projector. That projector was set by agreement with VASP, so a repeat in VASP isn't wholly independent.", "caveats": ["The learned potential treated Nd as La. DFT has Nd with its 4f shell in the core, so the edges leave out any 4f levels.", "By our own rule, a cell is partly crystallised if its cations' strongest Bragg peak is over half a perfect crystal's. Glassy ones have 0.15 to 0.4 of it, and some lie between.", "The hybrid's gaps of these glasses can miss those of real films by about 2 eV either way. Silica's is 9.9 eV against a measured 8.9 (Afanas'ev and Stesmans, 2000)."], "quench_ps": 14.4, "partly_crystallised": false, "density_g_cm3": 5.107, "optical_permittivity_zz": 3.352, "gap_ev": {"r2scan": 2.87, "hse06": 3.95, "dielectric_dependent_pbe0": 5.151, "dielectric_dependent_pbe0_with_vibrations": 4.865}, "cations": {"Ga": {"anions_around": 4.297, "median_bond_angstrom": 1.869}, "Nd": {"anions_around": 6.667, "median_bond_angstrom": 2.449}}, "largest_force_left_ev_angstrom": 0.042, "structure_from_learned_potential": {"lattice_angstrom": [[11.817, 0.0, 0.0], [0.0, 11.817, 0.0], [0.0, 0.0, 11.817]], "sites_fractional": [["Ga", 0.5254, 0.6241, 0.2635], ["O", 0.5131, 0.5184, 0.1438], ["O", 0.44, 0.7483, 0.237], ["O", 0.328, 0.8938, 0.9213], ["O", 0.3508, 0.1619, 0.8951], ["O", 0.6048, 0.5101, 0.9035], ["Ga", 0.8177, 0.2441, 0.7382], ["Ga", 0.8958, 0.588, 0.007], ["O", 0.4712, 0.5783, 0.6115], ["Ga", 0.3921, 0.8225, 0.8026], ["O", 0.8988, 0.4706, 0.8579], ["O", 0.299, 0.305, 0.0895], ["Ga", 0.2888, 0.3121, 0.9292], ["Nd", 0.1859, 0.1889, 0.4465], ["Nd", 0.6816, 0.7327, 0.7835], ["O", 0.2594, 0.8718, 0.2463], ["O", 0.3708, 0.1496, 0.3749], ["Nd", 0.6135, 0.1559, 0.5608], ["O", 0.9535, 0.5506, 0.4109], ["O", 0.9303, 0.5872, 0.6305], ["Ga", 0.5328, 0.847, 0.5772], ["Ga", 0.7387, 0.4431, 0.8574], ["O", 0.1761, 0.0012, 0.5258], ["O", 0.8612, 0.4442, 0.2641], ["Ga", 0.2608, 0.0313, 0.9272], ["Ga", 0.7369, 0.7483, 0.1484], ["O", 0.8907, 0.687, 0.8818], ["O", 0.5686, 0.2893, 0.4], ["O", 0.1727, 0.0423, 0.7903], ["O", 0.8664, 0.7423, 0.3917], ["O", 0.7512, 0.8725, 0.2383], ["O", 0.0375, 0.5258, 0.0319], ["O", 0.1162, 0.4033, 0.457], ["O", 0.9936, 0.2481, 0.3396], ["Ga", 0.0624, 0.1403, 0.7384], ["Ga", 0.9947, 0.4064, 0.354], ["O", 0.2801, 0.8509, 0.6878], ["O", 0.8489, 0.0846, 0.1974], ["O", 0.757, 0.1014, 0.715], ["Ga", 0.2834, 0.7137, 0.2459], ["Ga", 0.3682, 0.4462, 0.1176], ["O", 0.5004, 0.5819, 0.4062], ["Ga", 0.8092, 0.4813, 0.6055], ["O", 0.3535, 0.4605, 0.9499], ["O", 0.375, 0.096, 0.6395], ["O", 0.5587, 0.9791, 0.501], ["Ga", 0.1216, 0.5463, 0.16], ["Ga", 0.1542, 0.9699, 0.1933], ["O", 0.0756, 0.7379, 0.7704], ["O", 0.2387, 0.6204, 0.6005], ["Ga", 0.6, 0.6011, 0.5228], ["Ga", 0.6516, 0.2134, 0.2927], ["Ga", 0.8889, 0.8776, 0.3172], ["Ga", 0.0242, 0.7699, 0.1327], ["O", 0.17, 0.0457, 0.0537], ["Ga", 0.8151, 0.3689, 0.1377], ["O", 0.6456, 0.7371, 0.5787], ["O", 0.5869, 0.0708, 0.2557], ["Ga", 0.9609, 0.6774, 0.4997], ["Ga", 0.8886, 0.135, 0.3403], ["Ga", 0.3987, 0.2027, 0.7472], ["O", 0.8851, 0.6969, 0.1236], ["Ga", 0.6228, 0.5612, 0.0456], ["O", 0.3907, 0.6698, 0.8315], ["O", 0.3597, 0.4054, 0.2758], ["O", 0.9774, 0.0295, 0.6539], ["O", 0.2732, 0.6144, 0.3745], ["O", 0.0569, 0.7945, 0.5394], ["O", 0.8294, 0.3307, 0.6136], ["O", 0.6889, 0.6339, 0.2495], ["O", 0.1453, 0.0967, 0.2768], ["O", 0.0836, 0.7839, 0.993], ["O", 0.006, 0.8998, 0.211], ["O", 0.7549, 0.1709, 0.4054], ["O", 0.274, 0.5838, 0.1265], ["O", 0.1116, 0.685, 0.2268], ["Ga", 0.9829, 0.5985, 0.7787], ["O", 0.1215, 0.4233, 0.2484], ["Nd", 0.4701, 0.4694, 0.7681], ["Ga", 0.8516, 0.9796, 0.7345], ["Nd", 0.8257, 0.126, 0.9846], ["O", 0.7724, 0.4931, 0.0436], ["O", 0.4101, 0.7986, 0.491], ["Nd", 0.1221, 0.2344, 0.1374], ["Nd", 0.231, 0.6338, 0.9238], ["O", 0.7009, 0.2699, 0.1566], ["O", 0.9304, 0.9923, 0.4156], ["O", 0.1331, 0.2904, 0.9329], ["O", 0.1091, 0.5113, 0.8086], ["O", 0.5305, 0.2715, 0.7028], ["O", 0.5265, 0.8587, 0.7354], ["O", 0.3222, 0.3655, 0.4875], ["O", 0.1244, 0.2294, 0.6321], ["Ga", 0.3696, 0.646, 0.5019], ["Ga", 0.001, 0.3637, 0.9163], ["O", 0.7019, 0.999, 0.0266], ["O", 0.9318, 0.3026, 0.0528], ["Nd", 0.1764, 0.4193, 0.6438], ["O", 0.71, 0.5243, 0.7191], ["Ga", 0.1711, 0.7499, 0.6441], ["O", 0.9544, 0.2219, 0.8181], ["Ga", 0.8089, 0.5786, 0.3426], ["Ga", 0.7055, 0.0119, 0.1771], ["Ga", 0.0301, 0.9521, 0.5299], ["Ga", 0.9868, 0.8232, 0.8764], ["O", 0.7332, 0.5313, 0.4771], ["O", 0.9244, 0.9644, 0.8782], ["O", 0.3138, 0.3376, 0.7653], ["O", 0.8152, 0.8362, 0.713], ["Ga", 0.2571, 0.002, 0.6599], ["Nd", 0.431, 0.9598, 0.3456], ["O", 0.7413, 0.2906, 0.8669], ["Ga", 0.4184, 0.2998, 0.3788], ["Ga", 0.2442, 0.4585, 0.373], ["O", 0.6607, 0.7109, 0.0217]]}, "structure_after_r2scan": {"lattice_angstrom": [[11.929, -0.116, 0.023], [-0.116, 11.376, 0.208], [0.023, 0.208, 11.943]], "sites_fractional": [["Ga", 0.5274, 0.6301, 0.2586], ["O", 0.5084, 0.5237, 0.1422], ["O", 0.4434, 0.7592, 0.2315], ["O", 0.3189, 0.8776, 0.9176], ["O", 0.3509, 0.1554, 0.8989], ["O", 0.5983, 0.4778, 0.9206], ["Ga", 0.8137, 0.2387, 0.7458], ["Ga", 0.9002, 0.5873, 0.0047], ["O", 0.4623, 0.5658, 0.606], ["Ga", 0.3942, 0.8236, 0.7971], ["O", 0.8948, 0.4653, 0.8593], ["O", 0.2982, 0.3023, 0.0912], ["Ga", 0.2889, 0.308, 0.9318], ["Nd", 0.1797, 0.1946, 0.4422], ["Nd", 0.6888, 0.7315, 0.7799], ["O", 0.2638, 0.8816, 0.2543], ["O", 0.358, 0.1445, 0.371], ["Nd", 0.6203, 0.1707, 0.5687], ["O", 0.9347, 0.5326, 0.4345], ["O", 0.9142, 0.5917, 0.6373], ["Ga", 0.535, 0.8554, 0.5807], ["Ga", 0.7361, 0.4299, 0.8713], ["O", 0.1729, 0.0059, 0.5283], ["O", 0.8745, 0.455, 0.2566], ["Ga", 0.2551, 0.0222, 0.9297], ["Ga", 0.7396, 0.752, 0.1353], ["O", 0.8945, 0.6885, 0.8775], ["O", 0.562, 0.2861, 0.4044], ["O", 0.1688, 0.0353, 0.7921], ["O", 0.87, 0.7345, 0.3843], ["O", 0.7521, 0.8703, 0.235], ["O", 0.0455, 0.532, 0.0251], ["O", 0.1212, 0.4116, 0.4581], ["O", 0.9916, 0.2484, 0.3593], ["Ga", 0.0623, 0.1378, 0.7362], ["Ga", 0.997, 0.4101, 0.3599], ["O", 0.2837, 0.8532, 0.683], ["O", 0.8469, 0.093, 0.2017], ["O", 0.7522, 0.0949, 0.7113], ["Ga", 0.2874, 0.7214, 0.2409], ["Ga", 0.366, 0.4494, 0.1152], ["O", 0.4981, 0.5886, 0.4014], ["Ga", 0.7934, 0.4844, 0.6115], ["O", 0.3455, 0.4662, 0.9497], ["O", 0.3811, 0.0974, 0.6488], ["O", 0.5608, 0.9934, 0.5036], ["Ga", 0.1224, 0.5499, 0.1564], ["Ga", 0.1565, 0.9764, 0.1993], ["O", 0.0842, 0.7308, 0.7714], ["O", 0.2374, 0.6198, 0.5948], ["Ga", 0.5904, 0.6005, 0.5211], ["Ga", 0.6493, 0.2155, 0.3002], ["Ga", 0.8895, 0.8781, 0.3087], ["Ga", 0.0256, 0.7762, 0.1255], ["O", 0.1698, 0.0469, 0.0556], ["Ga", 0.8242, 0.3651, 0.1408], ["O", 0.6391, 0.7354, 0.5851], ["O", 0.5869, 0.0699, 0.2549], ["Ga", 0.9544, 0.6732, 0.5025], ["Ga", 0.8835, 0.1366, 0.3464], ["Ga", 0.4083, 0.2028, 0.7553], ["O", 0.8867, 0.7024, 0.1135], ["Ga", 0.6265, 0.5519, 0.0486], ["O", 0.3871, 0.6639, 0.8214], ["O", 0.3569, 0.4078, 0.2738], ["O", 0.9757, 0.0338, 0.6472], ["O", 0.2744, 0.6222, 0.3713], ["O", 0.0554, 0.7905, 0.5399], ["O", 0.7981, 0.3263, 0.6196], ["O", 0.6894, 0.6301, 0.2414], ["O", 0.1355, 0.1059, 0.2761], ["O", 0.0893, 0.7902, 0.9881], ["O", 0.0063, 0.9064, 0.2047], ["O", 0.752, 0.173, 0.4106], ["O", 0.2736, 0.5933, 0.1217], ["O", 0.1112, 0.69, 0.223], ["Ga", 0.9795, 0.5926, 0.7765], ["O", 0.1212, 0.4212, 0.2478], ["Nd", 0.4709, 0.477, 0.779], ["Ga", 0.8518, 0.9777, 0.7277], ["Nd", 0.8494, 0.1177, 0.9865], ["O", 0.7767, 0.4893, 0.0405], ["O", 0.4159, 0.805, 0.4913], ["Nd", 0.1197, 0.2422, 0.1353], ["Nd", 0.2303, 0.6406, 0.9227], ["O", 0.6958, 0.2862, 0.1695], ["O", 0.9289, 0.9876, 0.4135], ["O", 0.1347, 0.2795, 0.9356], ["O", 0.1, 0.4907, 0.8018], ["O", 0.5383, 0.2791, 0.7135], ["O", 0.5322, 0.8597, 0.7386], ["O", 0.3201, 0.3589, 0.4838], ["O", 0.1329, 0.2282, 0.6312], ["Ga", 0.3689, 0.6485, 0.4984], ["Ga", 0.0138, 0.3669, 0.9011], ["O", 0.7141, 0.9938, 0.0294], ["O", 0.9377, 0.2993, 0.0541], ["Nd", 0.1945, 0.4176, 0.6405], ["O", 0.7028, 0.5244, 0.7343], ["Ga", 0.1733, 0.7507, 0.6409], ["O", 0.9572, 0.2233, 0.8115], ["Ga", 0.8043, 0.5746, 0.344], ["Ga", 0.7047, 0.0172, 0.1761], ["Ga", 0.0275, 0.9522, 0.5282], ["Ga", 0.9949, 0.8231, 0.8701], ["O", 0.7212, 0.5298, 0.4795], ["O", 0.9262, 0.9654, 0.8701], ["O", 0.3213, 0.3407, 0.7691], ["O", 0.8263, 0.8289, 0.7008], ["Ga", 0.2549, 0.0106, 0.66], ["Nd", 0.4362, 0.963, 0.3471], ["O", 0.7498, 0.2705, 0.8818], ["Ga", 0.4149, 0.2962, 0.3767], ["Ga", 0.2462, 0.4616, 0.3705], ["O", 0.6661, 0.7067, 0.0102]]}, "run_times": ["r²SCAN and HSE06 on the channel in our DFT code, 2 runs (3 to 12 atoms): 24 to 45 s each on 16 vCPUs (AMD EPYC, Intel Xeon).", "melt, quench and vibrations of the glass with PET-MAD, 6 runs (115 atoms): 2,088 to 3,039 s each on 4 vCPUs (AMD EPYC).", "r²SCAN relaxation of the glass in our DFT code, 6 runs (115 atoms): 258 to 354 s each on 16 vCPUs (AMD EPYC, Intel Xeon).", "levels of the glass in our DFT code, once with HSE06 and twice with dielectric-dependent PBE0, 6 runs (115 atoms): 352 to 759 s each on 16 vCPUs (AMD EPYC, Intel Xeon).", "melt and quench of the film with PET-MAD, 16 runs (147 atoms): 2,520 to 6,154 s each on 4 vCPUs (AMD EPYC).", "relaxation of the sheet on the film with PET-MAD and D3, 16 runs (183 atoms): 361 to 1,221 s each on 4 vCPUs (AMD EPYC, Intel Xeon).", "r²SCAN+rVV10 relaxation of the stack in our DFT code, 16 runs (183 atoms): 110 to 322 s each on 16 vCPUs (AMD EPYC, Intel Xeon)."]}